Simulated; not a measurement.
{"formula": "SrCuNi2F8", "space_group": "Cmmm", "property": "electric field gradients and quadrupole couplings", "method": {"name": "r²SCAN+U (U = 3 eV on Cu and 2.4 eV on Ni)", "program": "our DFT code", "known_error": "In our tests on 74 crystals, none a known magnet or with a U, 83 quadrupole couplings lay typically 10% from the measured ones, but small ones can be far off, and in four salts with nearly degenerate d orbitals Fe's Mössbauer splittings were mostly 1.6 to 3 times too large."}, "notes": ["The gradients are for atoms at rest. Vzz is the tensor's principal value of largest size. A coupling is the size of eQVzz/h, for the isotope's tabulated quadrupole moment Q (Stone, IAEA, INDC(NDS)-0833, 2021). A site's number counts its element's sites in the structure's order.", "The gradient at Ni is less sure than the known error says. In our repeats of gradients over 0.3 × 10²¹ V/m² that passed our other checks, our DFT code's and VASP's sizes differed by over a quarter at 17 of 48 sites of Ni and 12 of 44 of Ir, against 4% of all others.", "The gradients are those of the magnetic state, whose order, uneven filling of the orbitals or slight distortion can give a site a gradient or an asymmetry that the structure's symmetry forbids. Where it makes a site's atoms differ, the largest is given. An NQR line leaves out the hyperfine field of that order, which would split it.", "The remaining notes are on the crystal's structure and ground state.", "In our tests on five chlorides and bromides, the gap in r²SCAN with a U was up to 1.5 eV too narrow. We have tested no fluoride, whose gap may be several eV too narrow.", "r²SCAN+U can choose the wrong magnetic order, or give one to a crystal that really has none.", "Where Cu is beyond divalent, the gap and the moments can be false: r²SCAN with a U gave both to LaCuO₃, whose films are paramagnetic metals (Wang et al., arXiv:2504.07369, 2025)."], "caution": "Some of these results are doubtful; see the notes after them.", "structure": {"cell": {"a": 6.753, "b": 7.184, "c": 6.496}, "sites": [["Sr", "2a", 0, 0, 0], ["Cu", "2d", 0, 0, 0.5], ["Ni", "4l", 0, 0.5, 0.2666], ["F", "4i", 0, 0.3326, 0], ["F", "4j", 0, 0.316, 0.5], ["F", "8o", 0.2047, 0, 0.2907]], "relaxed_in": "r²SCAN+U (U = 3 eV on Cu and 2.4 eV on Ni)", "starting_structure": "a calculated one from the Alexandria database"}, "values": {"sites": {"Sr": {"Vzz_1e21_V_per_m2": -7.29, "asymmetry": 0.84, "isotope": "87Sr", "quadrupole_coupling_size_MHz": 53.8, "highest_NQR_line_MHz": 8.43}, "Cu": {"Vzz_1e21_V_per_m2": -26.8, "asymmetry": 0.09, "Vzz_axis": "along b", "isotope": "63Cu", "quadrupole_coupling_size_MHz": 143, "highest_NQR_line_MHz": 71.4}, "Ni": {"Vzz_1e21_V_per_m2": -1.07, "asymmetry": 0.17, "isotope": "61Ni", "quadrupole_coupling_size_MHz": 4.17, "highest_NQR_line_MHz": 2.1}, "F1": {"Vzz_1e21_V_per_m2": 6.83, "asymmetry": 0.37}, "F2": {"Vzz_1e21_V_per_m2": -9.51, "asymmetry": 0.17}, "F3": {"Vzz_1e21_V_per_m2": 11.5, "asymmetry": 0.21}}}, "ground_state": {"method": "r²SCAN+U", "program": "our DFT code", "energy_above_hull_meV_per_atom": 94, "magnetic_order": "antiferromagnetic"}, "notes_on_the_results": {"notes": ["By Löwdin's projections, Cu's d orbitals hold 9.15 electrons, and dxy + dx²−y² − (dxz + dyz)/2 − dz² is −0.79, with z along the axis of Vzz. These counts move charge from anions to cations, so they compare only between sites with like neighbours, and to about 0.03 electron. A positive imbalance makes Vzz more positive, but uneven p orbitals, which aren't counted, often outweigh it.", "Where the asymmetry is near 1, Vzz's sign and axis say little.", "The remaining notes are on the crystal's structure and ground state.", "The electrons with a U may settle in several states, and this is the lowest that a search found in this cell."]}, "run_times": {"this_property": ["Our DFT code, r²SCAN+U single point with electric field gradients (24 atoms, 128 k-points, spin-polarised): 36 s on 16 vCPUs (AMD EPYC).", "Our DFT code, r²SCAN+U single point (24 atoms, 128 k-points, spin-polarised): 40 s on 16 vCPUs (AMD EPYC).", "Together these used 20 vCPU-minutes."]}}